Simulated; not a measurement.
{"formula": "Na2PaTaN4", "space_group": "P2/m", "property": "orbital make-up of the electronic states", "method": {"name": "r²SCAN, with Löwdin's projections of the states", "program": "our DFT code", "known_error": "In our tests on 61 crystals, our DFT code and VASP agreed within 0.05 eV on a centre and 1 point on a share nine times in ten, but another choice of orbitals often changes a share by 10 to 60% of itself, and typically moves a centre by 0.1 eV, or by 0.3 for an early metal's d and 0.7 for a metal's p."}, "notes": ["Our DFT code projects the states on free atoms' orbitals, made orthogonal by Löwdin's method, and our own script averages over energy, so counts and shares are approximate.", "A shell's centre is the mean energy of the middle 80% of its filled states, over all its element's atoms, and its marks are the means around their 10% and 90% points. Its count includes its share of the bonds, so a formally empty shell has one too.", "What a shell has below the lowest energy that is counted, as in the 2s bands of N, O and F, is left out, so its count can be short.", "Energies are from the valence-band top, and states are counted down to −12 eV. A shell may have gaps between its marks, so its centre is a mean and needn't be a level. Weight in a distant band can pull a mark far out, and the centre too.", "In reality the 5f states of Pa are much changed by spin–orbit coupling and by correlation, which are left out, so their figures are only a rough guide.", "The shares of the highest filled and the lowest empty state are means over any states that are degenerate with them. Those within 0.3 eV can differ, since a flatter band nearby can outweigh that state.", "The rest of the states lies in shells that aren't named, such as most elements' outer s, or in no orbital, as between the atoms. Most metals' empty p shells aren't projected on, so their neighbours' counts and shares take in part of that weight.", "The d shell of Pa is wide enough to take in part of the neighbours' states, so its weight in the filled states can be too high.", "These states are calculated without spin–orbit coupling, which would split Ta 5d.", "The remaining notes are on the crystal's structure and ground state.", "Few compounds of Pa have been made, so a missing competing phase is likelier than usual.", "With spin–orbit coupling a gap in r²SCAN is usually too narrow, so it needn't be nearer the real one than the gap without."], "structure": {"cell": {"a": 5.794, "b": 3.334, "c": 5.962, "beta": 108.57}, "sites": [["Na", "1a", 0, 0, 0], ["Na", "1e", 0.5, 0.5, 0], ["Pa", "1f", 0, 0.5, 0.5], ["Ta", "1g", 0.5, 0, 0.5], ["N", "2m", 0.2533, 0, 0.6914], ["N", "2n", 0.2834, 0.5, 0.3116]], "relaxed_in": "r²SCAN", "starting_structure": "a calculated one from the Alexandria database"}, "values": {"filled_shells": {"Pa 6d": {"electrons_per_atom": 1.9, "centre_eV": -3.68, "lower_mark_eV": -5.1, "upper_mark_eV": -1.9}, "Pa 5f": {"electrons_per_atom": 1.6, "centre_eV": -2.08, "lower_mark_eV": -4.1, "upper_mark_eV": -1.0}, "Ta 5d": {"electrons_per_atom": 2.6, "centre_eV": -3.68, "lower_mark_eV": -4.8, "upper_mark_eV": -1.9}, "N 2p": {"electrons_per_atom": 4.1, "centre_eV": -2.75, "lower_mark_eV": -4.6, "upper_mark_eV": -1.1}}, "shares_within_0.3_eV_of_the_valence_band_top_percent": {"N 2p": 78, "Pa 5f": 10, "Ta 5d": 2, "the rest": 10}, "shares_within_0.3_eV_of_the_conduction_band_bottom_percent": {"Pa 5f": 47, "Ta 5d": 35, "N 2p": 10, "Pa 6d": 1, "the rest": 8}, "shares_of_the_highest_filled_state_percent": {"N 2p": 80, "Pa 5f": 11, "the rest": 9}, "shares_of_the_lowest_empty_state_percent": {"Pa 5f": 45, "Ta 5d": 38, "N 2p": 7, "the rest": 10}}, "ground_state": {"method": "r²SCAN", "program": "our DFT code", "energy_above_hull_meV_per_atom": 53, "magnetic_order": "none"}, "notes_on_the_results": {"notes": ["The remaining notes are on the crystal's structure and ground state.", "At its size, the gap in r²SCAN is typically 20 to 40% too narrow, by our tests, and can be under half the real one."]}, "run_times": {"this_property": ["Our DFT code, r²SCAN single point with density of states (8 atoms, 200 k-points, 1,700-point k-mesh for the density of states): 9 s on 16 vCPUs (AMD EPYC)."]}}